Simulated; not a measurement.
{"formula": "LiTiTe2", "space_group": "P-3m1", "property": "electric field gradients and quadrupole couplings", "method": {"name": "r²SCAN", "program": "dft", "known_error": "In our tests on 74 crystals, none a known magnet or with a U, 83 quadrupole couplings lay typically 10% from the measured ones, but small ones can be far off, and in four salts with nearly degenerate d orbitals Fe's Mössbauer splittings were mostly 1.6 to 3 times too large."}, "notes": ["The gradients are for atoms at rest. Vzz is the tensor's principal value of largest size. A coupling is the size of eQVzz/h, for the isotope's tabulated quadrupole moment Q (Stone, IAEA, INDC(NDS)-0833, 2021).", "Spin–orbit coupling is left out, which can move the gradients at and beside Te. In our tests it moved some heavy elements' by next to nothing, and Bi's in Bi₂Se₃ by over half.", "The gradients are those of the magnetic state, whose order, uneven filling of the orbitals or slight distortion can give a site a gradient or an asymmetry that the structure's symmetry forbids. Where it makes a site's atoms differ, the largest is given. An NQR line leaves out the hyperfine field of that order, which would split it.", "The remaining notes are on the crystal's structure and ground state.", "r²SCAN can give a metal moments that are too large, or that the real one lacks, and can choose the wrong order."], "caution": "Some of these results are doubtful; see the notes after them.", "structure": {"cell": {"a": 4.002, "c": 6.896}, "sites": [["Li", "1a", 0, 0, 0], ["Ti", "1b", 0, 0, 0.5], ["Te", "2d", "1/3", "2/3", 0.2624]], "relaxed_in": "r²SCAN", "starting_structure": "a calculated one from the Materials Project"}, "values": {"sites": {"Li": {"Vzz_1e21_V_per_m2": -0.03}, "Ti": {"Vzz_1e21_V_per_m2": -1.49, "asymmetry": 0.0, "Vzz_axis": "along c", "isotope": "49Ti", "quadrupole_coupling_size_MHz": 8.88, "highest_NQR_line_MHz": 1.9}, "Te": {"Vzz_1e21_V_per_m2": -4.0, "asymmetry": 0.0}}}, "ground_state": {"method": "r²SCAN", "program": "dft", "energy_above_hull_meV_per_atom": 0, "magnetic_order": "ferromagnetic", "kind_of_order_is_decided_in_this_method": false}, "notes_on_the_results": {"notes": ["At Li and Te, a coarser mesh of k-points may change the gradient by up to a quarter, or by 0.04 × 10²¹ V/m² where it is small.", "At Li the asymmetry comes out as 0.00, and 7Li's coupling and highest NQR line as 0.03 and 0.015 MHz. Only Vzz is given as a value, and it shows only that the gradient is near zero, since in a metal so small a one may be mostly the k-mesh's noise.", "The remaining notes are on the crystal's structure and ground state.", "Learned potentials relaxed some other structures of this formula and put them higher, and DFT didn't calculate them, so one may still be lower.", "The magnetic order is undecided, since the lowest states are too close to rank with confidence.", "The Ti ions lie on a symmetry axis and, by a rough count from the net moment, may have their d level partly filled, and no run started from a Jahn–Teller distortion that alternates from ion to ion. So r²SCAN could have missed a gap that needs such a distortion, or an order of the orbitals or charges."]}, "run_times": {"this_property": ["r²SCAN single point with electric field gradients, 2 runs (4 atoms, spin-polarised): 49 s (4,356 k-points) and 2.6 min (12,288 k-points) on 16 vCPUs."]}}